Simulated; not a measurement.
{"formula": "NaCoNp2O8", "space_group": "Cmmm", "property": "relaxed structure and formation energy", "method": {"name": "r²SCAN", "program": "dft", "known_error": "On compounds of Pa to Cm in our tests, with or without rVV10, it missed over 50 measured formation enthalpies by 0.07 to 0.08 eV per atom and 147 volumes by 2.2% on average."}, "notes": ["A learned potential took the relaxation's first steps, and DFT finished it. No distortion of lower symmetry was looked for, except any that an order of spins or orbitals brings, so the crystal may be unstable against one.", "The values with spin–orbit coupling rest on a further run, with no atom moved and the spins started along c. All the others leave it out. With Pa to Cm we haven't tested the coupling's effect on the formation energy against measurement, and it can differ much between functionals and between programs.", "The hull is built from a list of measured and predicted phases of these elements, in the same method. Most of those were relaxed by a learned potential and then loosely by DFT, which in a few left the potential's cell as it was.", "In our tests the cohesive energies of 22 transition metals missed by 0.4 eV per atom on average, and a compound carries its elements' errors in proportion.", "In our tests the cohesive energies of Th to Cm missed by up to 1 eV per atom.", "A label such as O1 counts that element's sites, in the structure's order.", "Our list of phases has no other structure of this formula, so none was compared.", "A partly filled 5f shell has several states in r²SCAN, and a calculation can end in one that is up to 0.1 eV per atom above the lowest, with another gap and another ranking of the magnetic orders.", "The moments on neptunium are the spins alone, without the orbital moment, which opposes the spin and is usually as large or larger. The real moments on neptunium, and their order, may be quite different, or they may vanish.", "Neptunium has no stable isotope, so this crystal is radioactive.", "r²SCAN can choose the wrong magnetic order, or give one to a crystal that really has none."], "caution": "Some of these results are doubtful; see the notes after them.", "values": {"formation_energy_eV_per_atom": -2.449, "energy_above_hull_meV_per_atom": 120, "cohesive_energy_eV_per_atom": 5.55, "band_gap_eV": 0.34, "gap_is_direct": false, "least_direct_gap_eV": 0.75, "density_g_per_cm3": 7.46, "volume_Å3_per_atom": 12.69, "magnetic_order": "ferromagnetic", "kind_of_order_is_decided_in_this_method": false, "net_moment_μB_per_formula_unit": 6.0, "formation_energy_with_spin_orbit_eV_per_atom": -2.487, "band_gap_with_spin_orbit_eV": 0.28, "dimensions_of_bonding": 3, "is_polar": false, "nearest_neighbours_Å": {"Co–O": 1.87, "Np–O": 1.89, "Na–O": 2.13}, "neighbours": {"Na": "6 O (2 at 2.13 and 4 at 2.34 Å) [NaO₆ octahedron, angles 73 to 107°]", "Co": "6 O (2 at 1.87 and 4 at 2.12 Å, the nearest two 180° apart) [CoO₆ octahedron, uneven bonds, angles 82 to 98°]", "Np": "6 O (2 at 1.89, 2 at 2.11 and 2 at 2.28 Å) [NpO₆ octahedron, uneven bonds, angles 69 to 105°]", "O1": "2 Np at 2.11 Å and 1 Na at 2.13 Å", "O2": "1 Co at 1.87 Å and 2 Np at 2.28 Å", "O3": "1 Np at 1.89 Å, 1 Co at 2.12 Å and 1 Na at 2.34 Å"}, "shortest_distances_of_other_pairs_Å": {"Np–Np": 3.47, "Na–Co": 3.48, "Na–Np": 3.71, "Co–Np": 3.71}, "lowest_mixture_of_other_formulas": [{"formula": "Na2Np2O7", "space_group": "C2/m", "share_of_atoms": 0.458, "formation_energy_eV_per_atom": -2.841, "structure_is_by_analogy": true}, {"formula": "NpO3", "space_group": "I4/mcm", "share_of_atoms": 0.333, "formation_energy_eV_per_atom": -2.971, "structure_is_by_analogy": true}, {"formula": "Co2O3", "space_group": "R-3c", "share_of_atoms": 0.208, "formation_energy_eV_per_atom": -1.325, "structure_is_by_analogy": true}], "energy_above_that_mixture_meV_per_atom": 120}, "structure": {"cell": {"a": 6.56, "b": 6.671, "c": 6.962}, "sites": [["Na", "2a", 0, 0, 0], ["Co", "2d", 0, 0, 0.5], ["Np", "4l", 0, 0.5, 0.2495], ["O", "4i", 0, 0.3198, 0], ["O", "4j", 0, 0.2807, 0.5], ["O", "8o", 0.2131, 0, 0.2702]], "relaxed_in": "r²SCAN", "before_relaxation": {"source": "a calculated one from the Alexandria database", "space_group": "C2/m", "cell": {"a": 6.974, "b": 6.668, "c": 6.939, "beta": 91.96}, "sites": [["Na", "2a", 0, 0, 0], ["Co", "2c", 0, 0, 0.5], ["Np", "4i", 0.4975, 0, 0.7469], ["O", "4i", 0.3105, 0, 0.5076], ["O", "4i", 0.3252, 0, 0.0153], ["O", "8j", 0.001, 0.2139, 0.7288]]}}, "notes_on_the_results": {"notes": ["The crystal's relaxation began in space group C2/m with 12 atoms in the primitive cell, and ended within 0.03 Å of the higher symmetry of space group Cmmm.", "Through its 6 O, Na shares edges with 2 Co, and corners with 8 Np. Through its 6 O, Co shares edges with 2 Na, and corners with 8 Np. Through its 6 O, Np shares edges with 2 Np, and corners with 4 Na and 4 Co.", "The formation energy is relative to bcc Na, ferromagnetic fcc Co (lower in r²SCAN than its usual form), α-Np and O₂ molecules.", "The magnetic order is undecided, since the lowest states are too close to rank with confidence.", "The band gap runs from the top of the valence bands at the zone-boundary point k = (0, 0, 0.5) in the majority spin to the bottom of the conduction bands at the zone-boundary point k = (0, 0, 0.5) in the other. The least direct gap within one spin lies at Γ. r²SCAN puts the filled 5f levels of neptunium too high and the empty ones too low, so the real gap may be much wider than r²SCAN's, as it was by 1.5 to 2 eV in our tests of three dioxides. Here k is in the reciprocal axes of the conventional cell.", "Spin–orbit coupling changes the gap by at most a third, and on average narrows the direct gaps by under a third of the least one, so the bands are taken not to be inverted by it."]}, "run_times": {"relaxation_and_ground_state": ["The learned potential PET-OMat, first guess at the structure, which DFT may not use (12 atoms): 7 s on 4 vCPUs (AMD EPYC).", "r²SCAN single point, 9 runs (12 atoms): from 40 s (147 k-points, light settings) to 2.1 min (150 k-points, spin-polarised, light settings) on 4 vCPUs (Intel Xeon), summing to 14 min.", "r²SCAN single point, 89 runs (spin-polarised): from 13 s (12 atoms, 192 k-points, light settings) to 5.9 min (24 atoms, 96 k-points, light settings) on 16 vCPUs, summing to 1.8 h.", "r²SCAN relaxation, 11 runs (spin-polarised): from 99 s (12 atoms, 256 k-points, 2 steps) to 12 min (12 atoms, 256 k-points, 25 steps) on 16 vCPUs (Intel Xeon), summing to 66 min.", "r²SCAN single point with band energies, 2 runs (12 atoms, 256 k-points, spin-polarised): 32 s (bands at 20 k-points) and 51 s (bands at 147 k-points) on 16 vCPUs (Intel Xeon).", "r²SCAN single point with band energies (12 atoms, 72 k-points, bands at 18 k-points, spin-polarised): 46 s on 4 vCPUs (Intel Xeon).", "r²SCAN+SOC single point with band energies, 2 runs (12 atoms, 72 k-points): 74 s (bands at 18 k-points) and 6.4 min (with a search for the band edges over many further k-points) on 16 vCPUs (Intel Xeon).", "Together these used 50 vCPU-hours."]}}